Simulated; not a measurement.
{"material": "amorphous SiO₂/largely crystalline HfO₂ with an oxide layer of 50% Pb and 50% Ti", "family": "dipole layers between amorphous silica and largely crystalline hafnia", "design": {"dopant": "Ti", "codopant": "Pb", "share": 50}, "added_cations_1e14_per_cm2": {"Pb": 3.63, "Ti": 3.63}, "method": "Learned potentials made this structure. NEP89 quenched the two films, and PET-MAD relaxed them, and then, with every mass set to 25 u, melted the middle of the stack at 5000 K, held it at 3200 K for 4.5 ps, cooled it to 1400 K in 9 ps and then to 100 K, and relaxed it. r²SCAN at 500 eV (PAW, Γ point, dipole correction) then relaxed it for up to 12 steps, towards 0.12 eV/Å. Atoms tagged 0 stayed where the potentials put them, and those tagged 2 moved as one body. The undoped stacks' and crystalline oxides' values were calculated beforehand in the DFT code, with the same PAW files. A threshold shift is the vacuum step of a blank, which is the same stack with a layer of HfO₂, less this stack's.", "check_against_measurements": "This method missed its check: for six elements, differences between mean shifts were 0.32 V off, where 0.25 was allowed and predicting no change gives 0.44. That supports a large change's direction, and not its size. The other quantities are unchecked. No measured shift was compared for Pb. Measured with Ti alone, in other stacks: about +0.25 V for 1 nm of its oxide (Maeng et al., Applied Physics Letters 96, 082905, 2010).", "limits": "There is no silicon channel, gate metal or fixed charge, and the layer was put at the interface by hand. The potentials have no explicit long-range electrostatics. PET-MAD's energies favour large dipoles more than r²SCAN's do, so it probably exaggerates differences between layers. The slab's free faces can set its gap. The melt's height is fixed by an assumed volume for each oxide, which the added thickness mostly repeats.", "note": "This is one small glass. Its step scatters from glass to glass by 0.6 to 1.2 V, depending on the layer, so only the mean of many is a prediction. A state's shares are as the DFT code divides it among the atoms, and another division would give other shares.", "zero_of_the_shifts": "The blank only adds HfO₂ to HfO₂, which should shift nothing, yet its vacuum step lies 0.26 ± 0.05 V from that of the stack with no layer, for an unknown cause. So the zero of these shifts is unsure by about that much, and those from the blank were mostly more negative than the measured ones.", "threshold_shift_of_all_cells_V": {"mean": -0.456, "standard_error": 0.061, "cells": 127, "mean_from_the_stack_with_no_layer": -0.196}, "r2SCAN": {"vacuum_step_hafnia_less_silica_eV": -1.154, "slab_gap_eV": 3.491, "highest_filled_state_shares": {"O": 0.75, "Si": 0.02, "Hf": 0.01, "Pb": 0.19, "Ti": 0.03}, "lowest_empty_state_shares": {"O": 0.19, "Si": 0.0, "Hf": 0.04, "Pb": 0.0, "Ti": 0.77}, "threshold_shift_V": 0.203, "largest_force_left_eV_per_angstrom": 0.117, "dopants": {"Pb": {"effective_coordination_number": 3.07, "oxygen_bond_angstrom": 2.298, "share_of_its_oxygens_on_Si": 0.17, "share_of_its_oxygens_on_Hf": 0.67}, "Ti": {"effective_coordination_number": 4.23, "oxygen_bond_angstrom": 1.874, "share_of_its_oxygens_on_Si": 0.06, "share_of_its_oxygens_on_Hf": 0.78}}, "Si_O_Si_bridges": 47, "oxygens_on_one_Si": 2, "O_O_bonds": 0}, "structure_from_the_learned_potentials": {"cell_angstrom": [10.5, 10.5, 29.0], "elements": "O O O O Si O O Si O O O Si O O Si O O Si O O O O O O O O O O Si O Si O Si O O Si O Si O O O O Si O Si O O Si O O Si Si Si O O Si O O O O O Si Si O Si Si O Si Si Si O O O O O O O O O O Hf Hf Hf Hf Hf O Hf O O Hf Hf O O O O O O O O Hf O O O Hf Hf O Hf O O Hf Hf O Hf O O Hf O O O O O O Hf O O Hf Hf Hf O O Hf Hf Hf O Hf O O O O O O O O O Pb Ti O Pb O Ti O O O O O O Pb Pb Ti O O O Ti O", "tags": "01000010101100001000110010110110011101110110101010101000111111100011011021212121222121112212122222112212122111122221211112211211211122221111122111111111111111111111", "positions_angstrom": [[1.927, 1.31, 7.47], [8.271, 8.649, 12.204], [3.949, 4.829, 5.699], [0.362, 1.265, 5.349], [1.901, 1.433, 5.837], [4.692, 8.739, 5.214], [6.604, 6.245, 12.196], [2.369, 4.428, 5.829], [1.322, 1.424, 11.839], [0.579, 6.617, 7.272], [0.733, 6.545, 11.493], [5.109, 5.622, 12.573], [9.398, 4.539, 7.05], [5.057, 4.369, 7.899], [8.849, 8.543, 5.894], [2.846, 0.21, 5.322], [0.815, 9.166, 11.805], [0.757, 1.27, 8.586], [10.086, 7.746, 5.173], [2.122, 8.178, 5.694], [9.39, 0.483, 11.532], [8.873, 5.365, 11.416], [7.41, 8.107, 5.261], [7.438, 3.297, 8.275], [5.357, 2.747, 9.91], [5.612, 6.641, 6.508], [4.904, 7.894, 9.357], [2.491, 7.976, 10.184], [5.364, 5.053, 6.468], [0.548, 3.961, 11.691], [4.466, 2.864, 11.256], [6.166, 9.104, 7.333], [8.04, 3.655, 6.798], [2.954, 3.291, 10.909], [0.036, 5.152, 9.365], [8.828, 8.234, 9.073], [9.86, 1.13, 7.782], [0.458, 0.174, 11.288], [4.461, 1.32, 11.788], [0.828, 2.599, 9.505], [2.357, 2.89, 5.275], [8.221, 9.605, 9.67], [7.485, 5.992, 10.836], [6.804, 4.389, 5.987], [1.432, 2.802, 11.002], [1.598, 4.3, 7.284], [4.471, 9.157, 11.606], [5.981, 8.136, 6.025], [6.727, 0.171, 11.552], [1.528, 5.65, 5.074], [5.19, 0.04, 11.082], [9.491, 1.085, 6.194], [6.108, 3.836, 9.01], [8.904, 10.156, 5.743], [3.611, 9.394, 7.52], [0.962, 7.053, 5.755], [5.034, 4.016, 12.243], [10.353, 8.034, 9.583], [7.895, 7.071, 9.714], [0.851, 0.078, 9.682], [6.554, 4.986, 10.018], [8.152, 9.936, 11.284], [4.012, 7.846, 10.721], [8.875, 8.168, 7.468], [4.966, 9.235, 8.412], [0.256, 5.11, 7.788], [4.129, 6.486, 11.579], [10.418, 5.242, 10.961], [3.306, 9.262, 5.921], [0.983, 7.958, 10.716], [5.091, 10.48, 9.449], [8.444, 2.309, 5.974], [2.588, 6.675, 23.864], [2.531, 10.011, 16.65], [2.584, 1.426, 23.867], [4.387, 8.458, 18.296], [6.086, 9.115, 23.923], [6.175, 0.304, 20.208], [4.333, 1.465, 21.913], [4.348, 0.59, 18.353], [9.587, 5.304, 22.393], [4.336, 2.718, 23.497], [0.837, 7.967, 23.494], [0.751, 6.184, 16.456], [7.835, 7.968, 23.494], [2.529, 0.46, 20.207], [0.838, 7.315, 19.853], [7.905, 3.173, 18.253], [7.835, 1.468, 21.912], [0.836, 2.717, 23.495], [0.686, 1.704, 19.81], [2.587, 9.116, 23.926], [1.035, 7.696, 15.211], [0.838, 4.189, 22.106], [0.832, 1.467, 21.911], [2.587, 3.867, 23.924], [9.585, 6.672, 23.865], [7.834, 6.718, 21.91], [6.093, 5.549, 20.223], [2.805, 9.61, 18.657], [6.084, 6.674, 23.864], [9.586, 3.863, 23.918], [2.693, 8.167, 20.199], [2.589, 0.054, 22.398], [9.434, 9.526, 18.458], [6.086, 1.425, 23.867], [6.086, 5.304, 22.394], [7.848, 0.451, 18.193], [9.633, 5.623, 20.167], [7.782, 7.022, 19.817], [4.164, 1.942, 19.819], [7.836, 9.441, 22.107], [6.086, 0.054, 22.397], [9.587, 9.112, 23.918], [6.087, 3.866, 23.921], [7.794, 1.704, 19.8], [4.334, 6.715, 21.908], [1.712, 6.567, 18.205], [6.105, 8.124, 20.052], [2.276, 2.937, 19.657], [9.595, 2.972, 20.053], [4.336, 4.189, 22.107], [4.336, 7.966, 23.495], [9.862, 7.326, 17.547], [5.819, 10.036, 16.406], [7.837, 2.718, 23.495], [6.086, 9.637, 18.457], [6.078, 4.285, 18.493], [4.336, 9.439, 22.108], [2.726, 5.538, 20.253], [2.633, 4.624, 18.407], [4.376, 7.005, 19.805], [9.588, 0.054, 22.395], [0.84, 9.44, 22.108], [2.587, 5.304, 22.394], [7.836, 4.19, 22.106], [6.045, 2.836, 19.972], [7.815, 5.641, 18.253], [4.245, 3.284, 18.287], [9.52, 0.342, 20.244], [0.416, 4.344, 17.878], [9.587, 1.422, 23.867], [0.835, 6.715, 21.91], [9.444, 8.168, 20.092], [4.188, 1.005, 16.085], [8.246, 6.861, 16.587], [0.855, 0.092, 14.362], [6.049, 8.543, 14.715], [6.114, 6.844, 16.258], [9.36, 4.359, 18.802], [0.163, 1.236, 17.999], [0.881, 9.117, 18.777], [2.697, 5.149, 16.331], [5.748, 4.211, 16.401], [4.489, 5.754, 18.167], [4.74, 5.84, 14.118], [9.539, 7.384, 13.551], [9.243, 1.497, 16.326], [4.756, 5.588, 16.023], [9.366, 5.661, 15.748], [9.813, 9.84, 16.473], [7.687, 8.36, 18.117], [0.975, 9.55, 15.652], [8.163, 8.054, 15.216]]}, "structure_after_r2SCAN": {"cell_angstrom": [10.5, 10.5, 29.0], "elements": "O O O O Si O O Si O O O Si O O Si O O Si O O O O O O O O O O Si O Si O Si O O Si O Si O O O O Si O Si O O Si O O Si Si Si O O Si O O O O O Si Si O Si Si O Si Si Si O O O O O O O O O O Hf Hf Hf Hf Hf O Hf O O Hf Hf O O O O O O O O Hf O O O Hf Hf O Hf O O Hf Hf O Hf O O Hf O O O O O O Hf O O Hf Hf Hf O O Hf Hf Hf O Hf O O O O O O O O O Pb Ti O Pb O Ti O O O O O O Pb Pb Ti O O O Ti O", "tags": "01000010101100001000110010110110011101110110101010101000111111100011011021212121222121112212122222112212122111122221211112211211211122221111122111111111111111111111", "positions_angstrom": [[1.927, 1.31, 7.47], [8.278, 8.664, 12.169], [3.949, 4.829, 5.699], [0.362, 1.265, 5.349], [1.901, 1.433, 5.837], [4.692, 8.739, 5.214], [6.616, 6.262, 12.186], [2.369, 4.428, 5.829], [1.338, 1.442, 11.829], [0.579, 6.617, 7.272], [0.743, 6.559, 11.485], [5.124, 5.657, 12.571], [9.398, 4.539, 7.05], [5.057, 4.369, 7.899], [8.849, 8.543, 5.894], [2.846, 0.21, 5.322], [0.81, 9.181, 11.809], [0.757, 1.27, 8.586], [10.086, 7.746, 5.173], [2.122, 8.178, 5.694], [9.397, 0.506, 11.533], [8.883, 5.372, 11.409], [7.41, 8.107, 5.261], [7.438, 3.297, 8.275], [5.38, 2.768, 9.92], [5.612, 6.641, 6.508], [4.905, 7.899, 9.354], [2.497, 8.005, 10.194], [5.364, 5.053, 6.468], [0.564, 3.974, 11.683], [4.478, 2.89, 11.256], [6.166, 9.104, 7.333], [8.04, 3.655, 6.798], [2.966, 3.303, 10.882], [0.045, 5.156, 9.363], [8.843, 8.25, 9.075], [9.86, 1.13, 7.782], [0.465, 0.19, 11.294], [4.473, 1.345, 11.777], [0.827, 2.605, 9.496], [2.357, 2.89, 5.275], [8.242, 9.63, 9.652], [7.499, 6.01, 10.835], [6.804, 4.389, 5.987], [1.445, 2.815, 10.986], [1.598, 4.3, 7.284], [4.489, 9.178, 11.596], [5.981, 8.136, 6.025], [6.74, 0.201, 11.528], [1.528, 5.65, 5.074], [5.201, 0.063, 11.069], [9.491, 1.085, 6.194], [6.117, 3.855, 9.011], [8.904, 10.156, 5.743], [3.611, 9.394, 7.52], [0.962, 7.053, 5.755], [5.03, 4.043, 12.256], [10.371, 8.051, 9.576], [7.911, 7.087, 9.709], [0.854, 0.086, 9.686], [6.576, 5.009, 10.003], [8.161, 9.958, 11.264], [4.019, 7.865, 10.722], [8.875, 8.168, 7.468], [4.966, 9.235, 8.412], [0.256, 5.11, 7.788], [4.138, 6.499, 11.565], [10.427, 5.256, 10.959], [3.306, 9.262, 5.921], [0.989, 7.978, 10.719], [5.092, 10.49, 9.436], [8.444, 2.309, 5.974], [2.662, 6.897, 23.85], [2.596, 10.207, 16.628], [2.658, 1.648, 23.853], [4.455, 8.656, 18.282], [6.16, 9.337, 23.909], [6.238, 0.526, 20.191], [4.407, 1.687, 21.899], [4.426, 0.792, 18.325], [9.661, 5.526, 22.378], [4.41, 2.94, 23.483], [0.911, 8.189, 23.48], [0.815, 6.356, 16.454], [7.909, 8.19, 23.48], [2.602, 0.671, 20.185], [0.915, 7.534, 19.852], [7.979, 3.374, 18.246], [7.909, 1.69, 21.898], [0.91, 2.939, 23.481], [0.76, 1.914, 19.801], [2.661, 9.338, 23.912], [1.101, 7.856, 15.193], [0.912, 4.411, 22.092], [0.906, 1.689, 21.897], [2.661, 4.089, 23.91], [9.659, 6.894, 23.851], [7.907, 6.94, 21.896], [6.168, 5.765, 20.208], [2.875, 9.814, 18.634], [6.158, 6.896, 23.85], [9.66, 4.085, 23.904], [2.768, 8.383, 20.182], [2.663, 0.276, 22.384], [9.513, 9.736, 18.447], [6.16, 1.647, 23.853], [6.16, 5.526, 22.38], [7.914, 0.655, 18.177], [9.703, 5.835, 20.148], [7.852, 7.232, 19.805], [4.244, 2.139, 19.804], [7.91, 9.663, 22.093], [6.16, 0.276, 22.383], [9.661, 9.334, 23.904], [6.161, 4.088, 23.907], [7.866, 1.908, 19.782], [4.408, 6.937, 21.894], [1.769, 6.755, 18.209], [6.178, 8.343, 20.042], [2.341, 3.145, 19.645], [9.672, 3.182, 20.049], [4.41, 4.411, 22.093], [4.41, 8.188, 23.48], [9.933, 7.52, 17.512], [5.893, 10.189, 16.388], [7.911, 2.94, 23.481], [6.159, 9.834, 18.449], [6.153, 4.488, 18.495], [4.41, 9.661, 22.094], [2.813, 5.747, 20.243], [2.7, 4.824, 18.414], [4.447, 7.216, 19.791], [9.662, 0.276, 22.381], [0.914, 9.662, 22.094], [2.661, 5.526, 22.38], [7.91, 4.412, 22.092], [6.121, 3.048, 19.961], [7.883, 5.846, 18.234], [4.316, 3.487, 18.294], [9.596, 0.551, 20.226], [0.483, 4.533, 17.863], [9.66, 1.644, 23.853], [0.909, 6.937, 21.896], [9.512, 8.376, 20.068], [4.273, 1.171, 16.045], [8.316, 7.062, 16.589], [0.914, 0.213, 14.312], [6.109, 8.697, 14.704], [6.185, 7.002, 16.22], [9.433, 4.56, 18.799], [0.235, 1.429, 17.996], [0.954, 9.31, 18.749], [2.757, 5.34, 16.331], [5.8, 4.38, 16.4], [4.558, 5.955, 18.151], [4.77, 5.924, 14.106], [9.581, 7.474, 13.573], [9.328, 1.693, 16.295], [4.811, 5.751, 16.029], [9.423, 5.845, 15.746], [9.897, 10.043, 16.457], [7.758, 8.55, 18.096], [1.048, 9.708, 15.63], [8.238, 8.261, 15.202]]}, "run_times": ["melt and quench of 2 cells with the learned potential PET-MAD, 64 runs (164 atoms): 3,334 to 6,077 s each on 4 vCPUs (AMD EPYC).", "r²SCAN relaxation, 127 runs (164 atoms): 115 to 1,108 s each on 16 vCPUs (AMD EPYC, Intel Xeon).", "HSE06 single point, 4 runs (164 atoms): 477 to 693 s each on 16 vCPUs (AMD EPYC)."]}